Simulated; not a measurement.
{"formula": "La2Hf2O5Te2", "space_group": "I4/mmm", "property": "phonon spectrum", "method": {"name": "harmonic phonons by finite displacements in r²SCAN+rVV10", "program": "The DFT code for the forces and phonopy 4.13 for the interpolation, with our own scripts for the force constants and sums", "known_error": "In our tests of r²SCAN on insulators without moments, the highest optical frequency at Γ, without any longitudinal shift, was typically 1.3% from the measured one (91 crystals) and the entropy at 298 K 1.2% (62), with nine in ten within about 6 and 4%, but one soft polar mode was 30% too low."}, "notes": ["The force constants are from frozen waves at 4 distinct wavevectors, on a superlattice that is at least 8 Å across.", "The LO–TO splitting is from Born charges and ε∞ found by perturbation theory with r²SCAN.", "The optical frequencies at Γ are without the shift of the longitudinal modes.", "The sums over the modes are given whether or not the crystal survives to each temperature, and leave out anharmonicity and thermal expansion.", "An instability between the calculated wavevectors could be missed, as could a weak one to a uniform strain.", "The Debye temperature is that of a Debye spectrum with the same mean frequency, and can lie far from the usual one, which rests on the sound waves.", "The dispersion's lines are in the reciprocal axes of the conventional cell, and run from Γ up to the wave that doubles the primitive cell. A point with * is interpolated, which is least sure for the lowest branches, and can make a real mode imaginary. At ζ = 0 the longitudinal modes have their shift for that direction. On a superlattice under 10 Å across, a low mode with * can be off by half or more, as one was in our test of HfVGe. Here the interpolation may well make the lowest modes too soft.", "Wavevectors q are in the reciprocal axes of the conventional cell.", "The values leave out spin–orbit coupling.", "The remaining notes are on the crystal's structure and ground state.", "The gap in r²SCAN+rVV10 is typically 20 to 30% too narrow, by our tests.", "With spin–orbit coupling a gap in r²SCAN+rVV10 is usually too narrow, so it needn't be nearer the real one than the gap without."], "caution": "Some of these results are doubtful; see the notes after them.", "structure": {"cell": {"a": 4.088, "c": 26.786}, "sites": [["La", "4e", 0, 0, 0.3509], ["Hf", "4e", 0, 0, 0.0719], ["O", "2a", 0, 0, 0], ["O", "8g", 0, 0.5, 0.0897], ["Te", "4e", 0, 0, 0.1998]], "relaxed_in": "r²SCAN+rVV10", "starting_structure": "a calculated one from the Alexandria database"}, "values": {"has_imaginary_modes": false, "highest_frequency_cm-1": 966, "optical_frequencies_at_gamma_cm-1": [36, 36, 73, 93, 93, 93, 100, 100, 150, 152, 153, 153, 157, 157, 195, 195, 220, 261, 261, 262, 262, 290, 296, 382, 470, 482, 482, 483, 483, 864], "highest_longitudinal_frequency_at_gamma_cm-1": 966, "frequencies_at_zone_boundary_cm-1": {"q = (0, 0, 1)": [22, 24, 24, 25, 25, 64, 96, 96, 98, 98, 110, 147, 154, 154, 156, 156, 158, 195, 195, 220, 261, 261, 262, 262, 290, 295, 457, 470, 482, 482, 483, 483, 965], "q = (1/2, 0, 1/2)": [57, 68, 72, 91, 92, 99, 102, 113, 113, 127, 127, 138, 138, 152, 176, 190, 192, 195, 214, 223, 306, 325, 328, 329, 329, 351, 362, 376, 456, 456, 601, 672, 842], "q = (1/2, 1/2, 0)": [92, 93, 93, 99, 99, 99, 102, 104, 116, 135, 137, 152, 155, 167, 168, 179, 179, 222, 222, 229, 235, 236, 299, 300, 327, 327, 441, 443, 506, 509, 641, 724, 842]}, "dispersion_cm-1": {"(ζ, 0, 0)": {"ζ = 0": [0, 0, 0, 36, 36, 73, 93, 93, 94, 100, 100, 150, 152, 153, 157, 157, 162, 195, 195, 220, 261, 261, 261, 290, 296, 349, 382, 470, 482, 483, 483, 548, 864], "ζ = 1/2*": [59, 64, 75, 91, 91, 99, 102, 112, 113, 127, 127, 138, 138, 153, 176, 189, 193, 195, 214, 223, 306, 325, 328, 329, 329, 351, 362, 376, 456, 456, 601, 672, 843], "ζ = 1": [22, 24, 24, 25, 25, 64, 96, 96, 98, 98, 110, 147, 154, 154, 156, 156, 158, 195, 195, 220, 261, 261, 262, 262, 290, 295, 457, 470, 482, 482, 483, 483, 965]}, "(ζ, ζ, 0)": {"ζ = 0": [0, 0, 0, 36, 36, 73, 93, 93, 94, 100, 100, 150, 152, 153, 157, 157, 162, 195, 195, 220, 261, 261, 261, 290, 296, 349, 382, 470, 482, 483, 483, 548, 864], "ζ = 1/4*": [49, 60, 74, 77, 80, 101, 108, 125, 128, 130, 138, 152, 153, 162, 168, 181, 182, 198, 203, 229, 251, 252, 293, 310, 335, 369, 390, 407, 490, 493, 572, 647, 837], "ζ = 1/2": [92, 93, 93, 99, 99, 99, 102, 104, 116, 135, 137, 152, 155, 167, 168, 179, 179, 222, 222, 229, 235, 236, 299, 300, 327, 327, 441, 443, 506, 509, 641, 724, 842]}, "(0, 0, ζ)": {"ζ = 0": [0, 0, 0, 36, 36, 73, 93, 93, 100, 100, 104, 150, 153, 153, 157, 157, 158, 195, 195, 220, 261, 261, 261, 261, 290, 296, 458, 470, 482, 482, 483, 483, 966], "ζ = 1/2*": [13, 13, 15, 33, 33, 69, 94, 94, 100, 100, 107, 148, 154, 154, 156, 156, 158, 195, 195, 220, 261, 261, 262, 262, 290, 295, 458, 470, 482, 482, 483, 483, 966], "ζ = 1": [22, 24, 24, 25, 25, 64, 96, 96, 98, 98, 110, 147, 154, 154, 156, 156, 158, 195, 195, 220, 261, 261, 262, 262, 290, 295, 457, 470, 482, 482, 483, 483, 965]}}, "density_of_states": {"bin_width_cm-1": 50, "percent_of_modes": [2, 16, 20, 17, 8, 7, 8, 5, 3, 6, 1, 2, 2, 1, 0, 0, 3, 0, 0, 0]}, "mean_frequency_cm-1": 252, "mean_frequency_by_element_cm-1": {"La": 132, "Hf": 162, "O": 393, "Te": 111}, "debye_temperature_of_the_mean_frequency_K": 484, "widest_gap_cm-1": 113, "branch_groups": [{"branches": 32, "range_cm-1": [0, 724], "kinetic_energy_percent": {"O": 44, "Hf": 19, "La": 19, "Te": 19}}, {"branches": 1, "range_cm-1": [837, 966], "kinetic_energy_percent": {"O": 98}}], "zero_point_energy_meV_per_atom": 46.9, "vibrational_free_energy_meV_per_atom": {"50 K": 46, "100 K": 43, "200 K": 27, "298 K": 2, "600 K": -114, "1000 K": -326}, "vibrational_entropy_J_per_K_mol_atoms": {"50 K": 3.1, "100 K": 9.4, "200 K": 20.4, "298 K": 28.5, "600 K": 44.4, "1000 K": 56.8}, "isochoric_heat_capacity_J_per_K_mol_atoms": {"50 K": 5.9, "100 K": 12.5, "200 K": 18.8, "298 K": 21.4, "600 K": 23.9, "1000 K": 24.5}, "isochoric_specific_heat_at_298_K_J_per_g_K": 0.243, "mean_on_site_force_constant_N_per_m": {"La": 168, "Hf": 366, "O": 177, "Te": 103}, "rms_displacement_along_one_axis_at_298_K_Å": null, "rms_displacement_along_one_axis_at_0_K_Å": null, "rms_displacement_by_axis_at_298_K_Å": null}, "ground_state": {"method": "r²SCAN+rVV10", "program": "dft", "energy_above_hull_meV_per_atom": 104, "magnetic_order": "none"}, "notes_on_the_results": {"notes": ["No mode is imaginary at the wavevectors that were calculated. Between them the interpolation dips to 17i cm⁻¹ in a few modes, which is probably its own error. Calculated directly at q = (1/8, 0, 1/8), where it gave 15i, the lowest mode is 23 cm⁻¹.", "The zone's boundary is listed only where a wave doubles the cell. The softest mode there has 41% of its kinetic energy on Hf, 31% on La and 19% on Te, and moves the atoms mostly along c.", "The displacements are unsettled and may be far off, and the sums at 50 to 200 K are less sure than the rest, since they rest on the longest waves, which the interpolation makes too soft."]}, "run_times": {"this_property": ["r²SCAN+rVV10 single point, 2 runs (11 atoms): 11 s (200 k-points) and 24 s (160 k-points) on 4 vCPUs.", "r²SCAN+rVV10 single point, 44 runs: from 10 s (11 atoms, 200 k-points) to 5.5 min (88 atoms, 20 k-points) on 16 vCPUs, summing to 59 min.", "r²SCAN DFPT permittivity and Born charges with their ground state (11 atoms, 81 k-points, further k-points of its own for the field's response): 53 s on 16 vCPUs (Intel Xeon).", "phonopy, phonon spectrum and thermal properties from given force constants (11 atoms): 5 s on 4 vCPUs (AMD EPYC).", "phonopy, phonon density of states from given force constants (11 atoms): 3 s on 4 vCPUs (AMD EPYC).", "phonopy, phonon dispersion from given force constants (11 atoms): 3 s on 4 vCPUs (AMD EPYC).", "Together these used 16 vCPU-hours."]}}